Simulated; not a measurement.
{"formula": "V4O7F5", "space_group": "P1", "property": "band gap and magnetic moments under pressure", "method": {"name": "r²SCAN+U (U = 1 eV on V), from cells of slightly less and more volume with the shape and atoms relaxed, at 0 K", "program": "dft", "known_error": "In our tests of r²SCAN on nine mostly stiff crystals without moments, the gap's dE/d ln V was on average 1.0 eV from the measured one and its dE/dP 7 meV per GPa, though a soft crystal's error per GPa can be many times that, and those tests say nothing of a magnet's slopes."}, "notes": ["The remaining notes are on the crystal's structure and ground state.", "r²SCAN+U can choose the wrong magnetic order, or give one to a crystal that really has none.", "A U can give moments to a compound with one d electron that really has none, as it does the metal SrVO₃, and VO₂, whose ions really pair."], "structure": {"cell": {"a": 5.171, "b": 5.237, "c": 8.94, "alpha": 73.81, "beta": 73.83, "gamma": 61.07}, "sites": [["V", "1a", 0, 0, 0], ["V", "1a", 0.1705, 0.2544, 0.2457], ["V", "1a", 0.4104, 0.4808, 0.5059], ["V", "1a", 0.7015, 0.6982, 0.7583], ["O", "1a", 0.0231, 0.578, 0.1436], ["O", "1a", 0.0482, 0.0552, 0.1835], ["O", "1a", 0.0695, 0.62, 0.6076], ["O", "1a", 0.358, 0.8264, 0.9271], ["O", "1a", 0.3758, 0.3618, 0.3641], ["O", "1a", 0.5649, 0.569, 0.6731], ["O", "1a", 0.9008, 0.3412, 0.9], ["F", "1a", 0.424, 0.8248, 0.3939], ["F", "1a", 0.5353, 0.1069, 0.6435], ["F", "1a", 0.5434, 0.1171, 0.1173], ["F", "1a", 0.8632, 0.8806, 0.8694], ["F", "1a", 0.8871, 0.3026, 0.4299]], "relaxed_in": "r²SCAN+U (U = 1 eV on V)", "starting_structure": "a calculated one from the Materials Project"}, "values": {"gap_slope_with_pressure_meV_per_GPa": -73.0, "gap_slope_with_log_volume_eV": 1.52, "least_direct_gap_slope_with_log_volume_eV": 1.55, "log_moment_slope_with_log_volume": 0.19, "hydrostatic_bulk_modulus_GPa": 20.8}, "ground_state": {"method": "r²SCAN+U", "program": "dft", "energy_above_hull_meV_per_atom": 7, "band_gap_eV": 1.2, "magnetic_order": "antiferromagnetic"}, "notes_on_the_results": {"notes": ["With 2% less and more volume (steps of 0.02 in ln V), and the shape and atoms relaxed, in the same magnetic order, the pressure changes by +0.47 and −0.36 GPa, which is a bulk modulus of 20.8 GPa. Each 1% of volume changes a by 0.46%, b by 0.21% and c by 0.33%, and the angles too.", "The r²SCAN+U gap changes by −32 meV when squeezed and by +29 meV when stretched, so dE/d ln V is 1.52 eV and dE/dP is −73.0 meV per GPa.", "The least direct gap changes by −32 meV when squeezed and by +30 meV when stretched, so its dE/d ln V is 1.55 eV and its dE/dP is −74.2 meV per GPa.", "The integral of the spin density's size, which is 0.09 μB per atom, changes by −0.36% when squeezed and by +0.42% when stretched, so d ln m/d ln V is 0.19."]}, "run_times": {"this_property": ["r²SCAN+U relaxation in a fixed cell, 11 runs (32 atoms, 96 k-points, spin-polarised): from 2.1 min (5 steps) to 4.1 min (9 steps) on 16 vCPUs (AMD EPYC), summing to 39 min.", "r²SCAN+U single point with band energies, 3 runs (32 atoms, 96 k-points, bands at 78 k-points, spin-polarised): 87 s to 1.7 min each on 16 vCPUs (AMD EPYC), summing to 4.8 min.", "Together these used 12 vCPU-hours."]}}